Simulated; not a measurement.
{"property": "formation energy and charge levels of a defect in a 2D semiconductor or insulator", "host": "monolayer MoTe₂ (2H)", "formula": "MoTe2", "defect": "Y on a site of Te", "symbol": "Y_Te", "series": ["Atoms on a site of Te, in monolayer MoTe₂, with what is put in changing", "Monolayers with Y on the site of an anion, with the host changing"], "method": "Plane-wave PAW DFT in our DFT code, on a free-standing monolayer that repeats only in its plane, with no symmetry and no vibrations. r²SCAN+rVV10 made 98 rough relaxations in a cell of 36 sites at one k-point, from different sites, remade bonds, random moves and net spins, and from the lowest neutral shapes among 120 relaxations in the learned potential PET-MAD and in another. r²SCAN+rVV10 relaxed the lowest few at each charge in the main cell of 108 sites at Γ, and HSE06, which has no dispersion here, relaxed the lowest few of those, and each charge's shape at the next. r²SCAN+rVV10 also tried HSE06's lowest. rev-vdW-DF2 relaxed only r²SCAN+rVV10's lowest, or failing that HSE06's. Each of these three functionals has its own lattice, which is held. Forces were brought under 0.025 eV/Å. The charges from −2 to +2 were tried. The screened hybrid is a single point on HSE06's structure. It is r²SCAN with a share of exact exchange that follows the sheet's calculated screening, from 5% at short range to 100% at long range. Spin–orbit coupling is only in the values that name it, which are single points with any moment along the normal. Each listed charge's lowest state in the main cell was tested by our DFT code's search for lower electronic states. A charged cell is corrected to a lone defect by our own form of the dielectric-slab correction (after Komsa and others, Phys. Rev. X 4, 031044), with r²SCAN+rVV10's static polarisabilities and the far atoms' potentials.", "lab_check_and_known_error": "This kind missed its lab check for levels, sites and ionisation energies, and passed it for the type of doping. The levels were measured by tunnelling in Mo and W dichalcogenides on substrates, while these sheets are free, and are themselves uncertain by 0.1 to 0.35 eV. With spin–orbit shifts added, HSE06's one-electron levels missed 21 measured depths by 0.30 eV on average (14% of the gap, against a mark of 10%), mostly by being shallower, and ordered 87% of clearly different pairs rightly. Its charge transition levels missed 12 by 0.29 eV (15%), the screened hybrid's by 0.27 (14%), and both ordered only 55% rightly. HSE06 had the measured type of doping in 24 of 26 cases, and the site, shape or spin in 10 of 14, some of them measured on thicker crystals, and two hosts' ionisation energies missed by 3% on average. Before doubtful measurements were set aside those were 25 of 29, 10 of 15 and, for three hosts, 6%. No formation energy was checked against a measurement. In r²SCAN+rVV10, and mostly in Mo and W dichalcogenides, a cell about twice as large moved formation energies and levels by 0.02 eV on average (under 1% of the mean energy or gap), though a shallow carrier's can move by 0.2. In that functional VASP repeated 49 formation energies to 0.02 eV on average (0.7% of their mean size), and 99 levels to under 0.01 eV (0.3% of the gap). In 59 cases from across this kind, a search with three times the starts found an HSE06 state that was over 0.1 eV lower (4% of a typical gap) at 10 of 195 charges, by up to 0.85 eV, though at none in a Mo or W dichalcogenide.", "definitions": "A defect counts as named while its guests stay near their sites and no other atom leaves its own by most of a bond. Other defects of the same atoms, such as swaps, weren't searched in full. Charge transition levels are thermodynamic, between the lowest shapes and spins found at each charge, and include the weakly screened energy of charging a sheet in vacuum. Of the band gaps, only the screened hybrid's and G₀W₀'s have that energy too, so a level just beyond another method's edge (a negative depth) can be inside a free sheet's gap. The screened hybrid's depths can be a few tenths of an eV too large, as its gap is mostly wider than G₀W₀'s and lacks spin–orbit coupling. A substrate or a dielectric would narrow the gap, and make donors and acceptors shallower. A carrier spreads over the cell if its mean weight on the outer half of the atoms is over 60% of that on all. A charge that is only such a carrier isn't counted, and a method that doesn't hold a charge has no value for its levels. A defect that is positive at mid-gap acts as a donor, and one that is negative as an acceptor, while a neutral one may still be a deep trap. There two charges are given where a level lies within 0.1 eV, and a neutral defect's spread carrier counts as given up. The screening length is 2π times the in-plane polarisability. One-electron levels are Kohn–Sham eigenvalues above that method's valence band, aligned by the far atoms with no charge correction. They're among the ten bands on either side of the last filled one, less those that spread over the cell. Without spin or spin–orbit coupling each holds two electrons. HSE06's solid reservoirs have r²SCAN+rVV10's cells, which are scaled to its own minimum unless they hold layers, chains or molecules. In a limit that is rich in one of the host's elements, the monolayer sets the other's, and no further compound is considered. A method in which the monolayer is unstable against its elements has no such limits. Heights count from the bent sheet, and nearest atoms are in Å from the defect's middle, with z along the normal. Moments are Hirshfeld's. A small v is a vacancy.", "notes": ["In HSE06 the level to the charge +2 lies well inside the valence band, and isn't listed.", "In r²SCAN+rVV10 the level to the charge -2 lies well inside the conduction band, and isn't listed."], "host_values": {"lattice_constants_Å": {"HSE06": [3.512], "r²SCAN+rVV10": [3.54], "rev-vdW-DF2": [3.538]}, "bonds_in_HSE06_Å": {"Mo–Te": [2.7]}, "band_gap_eV": {"HSE06": 1.57, "screened hybrid": 1.9, "r²SCAN+rVV10": 1.17, "rev-vdW-DF2": 1.11, "r²SCAN+rVV10 with spin–orbit coupling": 1.04, "G₀W₀ from r²SCAN, on HSE06's structure": 1.67}, "valence_band_from_the_vacuum_eV": {"HSE06": -5.22, "screened hybrid": -5.4, "r²SCAN+rVV10": -5.08, "rev-vdW-DF2": -5.08, "r²SCAN+rVV10 with spin–orbit coupling": -4.95}, "static_screening_length_in_r²SCAN+rVV10_Å": 67.6, "carriers_trapped_by_the_perfect_sheet": {"about": "In the same cells and methods, the sheet with no defect was searched for a pair of holes or of electrons that traps itself, from joined atoms and broken bonds, and in HSE06 for a single carrier, from a few distortions. A positive depth means that they are lower trapped than in the band, and a negative one that the state is metastable. No barrier to trapping was calculated, and none of this was checked against a measurement.", "states": [{"carriers": "an electron", "structure_in_HSE06": "No bond is made or broken. The largest moment is 0.78 μB, on Mo.", "transition": "(0/-1)", "below_the_conduction_band_eV": {"HSE06": -0.06, "screened hybrid": 0.02}}, {"carriers": "two electrons", "structure_in_HSE06": "No bond is made or broken. The largest moment is 0.80 μB, on Mo.", "transition": "(0/-2)", "below_the_conduction_band_eV": {"HSE06": -0.33, "screened hybrid": -0.24}}]}, "formation_energy_eV_per_formula_unit": {"HSE06": -1.0, "r²SCAN+rVV10": -0.66, "rev-vdW-DF2": -0.53}}, "formation_energy_when_neutral_eV": {"from hcp Y and solid Te (P3_121)": {"HSE06": 0.97, "r²SCAN+rVV10": 0.98, "rev-vdW-DF2": 1.04}, "on the two limits": "They are lower bounds, since a guest's own compounds with the host's elements may form first, which can raise them by several eV.", "Mo-rich, with Y from hcp Y": {"HSE06": 0.47, "r²SCAN+rVV10": 0.65, "rev-vdW-DF2": 0.78}, "Te-rich, with Y from hcp Y": {"HSE06": 0.97, "r²SCAN+rVV10": 0.98, "rev-vdW-DF2": 1.04}}, "charge_with_the_Fermi_level_at_mid_gap": {"HSE06": "0", "screened hybrid": "0", "r²SCAN+rVV10": "0", "rev-vdW-DF2": "0"}, "charges_stable_within_the_gap": {"HSE06": [1, 0, -1], "screened hybrid": [1, 0, -1]}, "charge_transition_levels": [{"transition": "(+1/0)", "from_the_vacuum_eV": {"HSE06": -4.83, "screened hybrid": -4.79, "r²SCAN+rVV10": -4.85, "rev-vdW-DF2": -4.96, "r²SCAN+rVV10 with spin–orbit coupling": -4.83}, "above_the_valence_band_eV": {"HSE06": 0.39, "screened hybrid": 0.61, "r²SCAN+rVV10": 0.22, "rev-vdW-DF2": 0.12, "r²SCAN+rVV10 with spin–orbit coupling": 0.11}, "below_the_conduction_band_eV": {"HSE06": 1.18, "screened hybrid": 1.29, "r²SCAN+rVV10": 0.95, "rev-vdW-DF2": 0.98, "r²SCAN+rVV10 with spin–orbit coupling": 0.92}}, {"transition": "(0/-1)", "from_the_vacuum_eV": {"HSE06": -4.1, "screened hybrid": -4.05, "r²SCAN+rVV10": -4.13, "rev-vdW-DF2": -4.21, "r²SCAN+rVV10 with spin–orbit coupling": -4.11}, "above_the_valence_band_eV": {"HSE06": 1.11, "screened hybrid": 1.35, "r²SCAN+rVV10": 0.95, "rev-vdW-DF2": 0.87, "r²SCAN+rVV10 with spin–orbit coupling": 0.83}, "below_the_conduction_band_eV": {"HSE06": 0.46, "screened hybrid": 0.56, "r²SCAN+rVV10": 0.23, "rev-vdW-DF2": 0.24, "r²SCAN+rVV10 with spin–orbit coupling": 0.21}}], "agreement_of_the_methods": "HSE06, r²SCAN+rVV10 and rev-vdW-DF2 agree on the sign of the formation energy from the elements, and span 0.07 eV, or 7% of the largest. HSE06, screened hybrid, r²SCAN+rVV10 and rev-vdW-DF2 agree on its charge at mid-gap. From the vacuum, the 4 functionals' (+1/0) levels span 0.17 eV, or 11% of HSE06's gap. From the vacuum, the 4 functionals' (0/-1) levels span 0.16 eV, or 10% of HSE06's gap.", "states": [{"charge": 1, "method": "HSE06", "net_spin_μB": 2, "structure": "One Y lies 0.37 Å outwards from a site of Te, with 3 Mo at 2.97 Å and 6 Te at 3.40 (×3) and 3.41 (×3) Å.", "largest_moments_μB": ["Mo 0.57", "Mo 0.57", "Mo 0.57", "Y 0.31", "Mo -0.12", "Mo -0.12", "Mo -0.12"], "Bader_charges_e": ["Y +1.58"], "one_electron_levels_in_the_gap_eV": {"HSE06": ["0.96 (×2): down, empty, 56% on Mo, 26% on Te, 18% on Y"], "r²SCAN+rVV10 with spin–orbit coupling": ["0.50 (×2): empty"]}, "charge_correction_eV": 0.71, "nearest_atoms": ["Y 0.00 0.00 2.05", "Mo -1.68 0.98 -0.19", "Mo 1.67 0.98 -0.19", "Mo 0.00 -1.92 -0.20", "Te -1.69 2.95 1.71", "Te -3.39 0.00 1.71", "Te 1.70 -2.92 1.71", "Te 3.38 0.00 1.71", "Te 1.68 2.95 1.71", "Te -1.71 -2.92 1.71", "Te 0.00 0.01 -2.05"], "next_states_found": [{"higher_by_eV": {"HSE06": 0.1}, "net_spin_μB": 0, "structure": "One Y lies 0.37 Å outwards and 0.17 Å sideways from a site of Te, with 3 Mo at 2.88 and 3.02 (×2) Å and 6 Te at 3.28 (×2), 3.38 (×2) and 3.58 (×2) Å. Its moments are opposed (a broken-symmetry state), so this isn't a true gap between multiplets."}, {"higher_by_eV": {"HSE06": 0.14}, "net_spin_μB": 0, "structure": "One Y lies 0.37 Å outwards and 0.27 Å sideways from a site of Te, with 3 Mo at 2.86 and 3.03 (×2) Å and 6 Te at 3.21 (×2), 3.35 (×2) and 3.67 (×2) Å. Of the host's atoms, these have drawn together: Mo–Mo from 3.51 to 3.10 Å."}]}, {"charge": 0, "method": "HSE06", "net_spin_μB": 1, "structure": "One Y lies 0.29 Å outwards and 0.14 Å sideways from a site of Te, with 3 Mo at 2.89, 2.93 and 3.00 Å and 6 Te at 3.27, 3.31, 3.38, 3.47, 3.49 and 3.55 Å.", "largest_moments_μB": ["Mo 0.77", "Mo 0.29", "Mo -0.19", "Y 0.11", "Mo -0.09", "Mo 0.06"], "Bader_charges_e": ["Y +1.52"], "one_electron_levels_in_the_gap_eV": {"HSE06": ["0.10: up, filled, 66% on Mo, 28% on Te, 6% on Y", "0.16: up, filled, 63% on Mo, 26% on Te, 11% on Y", "0.31: down, filled, 59% on Mo, 26% on Te, 15% on Y", "1.21: down, empty, 57% on Mo, 26% on Te, 17% on Y"], "r²SCAN+rVV10 with spin–orbit coupling": ["0.08: filled", "0.14: filled", "0.24: filled", "0.72: empty"]}, "nearest_atoms": ["Y 0.00 0.00 1.99", "Mo -1.75 1.12 -0.18", "Mo 1.59 1.17 -0.19", "Mo -0.12 -1.89 -0.20", "Te 1.61 -2.84 1.71", "Te 3.30 0.12 1.70", "Te -1.80 -2.84 1.72", "Te -3.46 0.09 1.70", "Te -1.75 3.08 1.71", "Te 1.60 3.09 1.72", "Te -0.09 0.12 -2.00"]}, {"charge": -1, "method": "HSE06", "net_spin_μB": 0, "structure": "One Y lies 0.20 Å outwards from a site of Te, with 3 Mo at 2.92 Å and 7 Te at 3.42 (×6) and 3.83 Å.", "Bader_charges_e": ["Y +1.48"], "one_electron_levels_in_the_gap_eV": {"HSE06": ["0.43 (×2): filled, 62% on Mo, 26% on Te, 13% on Y"], "r²SCAN+rVV10 with spin–orbit coupling": ["0.40 (×4): filled"]}, "charge_correction_eV": 0.6, "nearest_atoms": ["Y 0.00 0.00 1.90", "Mo -1.77 1.02 -0.18", "Mo 0.00 -2.04 -0.18", "Mo 1.76 1.02 -0.18", "Te -1.70 2.97 1.72", "Te 1.72 -2.95 1.72", "Te 3.41 -0.01 1.72", "Te 1.69 2.97 1.72", "Te -1.72 -2.95 1.72", "Te -3.42 -0.01 1.72", "Te 0.00 0.00 -1.93"], "next_states_found": [{"higher_by_eV": {"HSE06": 0.01}, "net_spin_μB": 0, "structure": "One Y lies 0.12 Å inwards from a site of Te, with 3 Mo at 2.93 Å and 7 Te at 3.15 and 3.47 (×6) Å."}]}], "lowest_neutral_shapes_of_the_search": [{"method": "r²SCAN+rVV10, roughly, in the small cell", "above_the_lowest_eV": 0.0, "net_spin_μB": 1, "structure": "One Y lies 0.30 Å outwards and 0.14 Å sideways from a site of Te, with 3 Mo at 2.89 and 2.98 (×2) Å and 6 Te at 3.33 (×2), 3.41, 3.44 and 3.58 (×2) Å."}, {"method": "r²SCAN+rVV10, roughly, in the small cell", "above_the_lowest_eV": 0.19, "net_spin_μB": 1, "structure": "One Y lies 0.09 Å inwards and 0.18 Å sideways from a site of Te, with 4 Mo at 2.92 (×2), 3.09 and 4.11 Å and 7 Te at 3.14, 3.33 (×2), 3.50 (×2) and 3.66 (×2) Å."}, {"method": "r²SCAN+rVV10, roughly, in the small cell", "above_the_lowest_eV": 1.06, "net_spin_μB": 1, "structure": "One Mo lies 0.07 Å from the sheet's middle plane, in a hollow, with 2 Mo at 2.63 Å, 6 Te at 2.71 (×4), 2.87 and 2.92 Å and 1 Y at 3.70 Å. One Y lies 0.19 Å inwards and 0.31 Å sideways from a site of Te, with 7 Te at 2.96, 3.27 (×2), 3.44 (×2) and 3.83 (×2) Å and 3 Mo at 2.99 (×2) and 3.70 Å. A site of Mo is empty, and around it Te–Te is 3.54 (×2), 3.67 (×2), 3.73 and 3.90 Å, against 3.54 and 3.59 Å in the perfect sheet. Those two sites are 2.72 Å apart."}, {"method": "r²SCAN+rVV10, roughly, in the small cell", "above_the_lowest_eV": 1.65, "net_spin_μB": 1, "structure": "One Mo lies 0.35 Å from the sheet's middle plane, in a hollow, with 3 Mo at 2.62, 2.79 and 3.55 Å, 6 Te at 2.67, 2.72, 2.79, 2.95 and 2.97 (×2) Å and 1 Y at 2.85 Å. One Y lies 0.18 Å outwards and 0.96 Å sideways from a site of Te, with 4 Mo at 2.85, 3.12, 3.76 and 3.84 Å and 5 Te at 2.96, 3.04, 3.12, 3.61 and 3.71 Å. A site of Mo is empty, and around it Te–Te is 3.43, 3.50, 3.54 (×2), 3.79 and 4.08 Å, against 3.54 and 3.59 Å in the perfect sheet. Those two sites are 2.72 Å apart. Of the host's atoms, these have drawn together: Mo–Mo from 3.54 to 3.05 Å and Mo–Mo from 3.54 to 3.19 Å. The sheet bends by 0.2 Å across the cell."}], "run_times": ["r²SCAN+rVV10 single point in our DFT code (36 atoms): 14 s on 4 vCPUs (AMD EPYC).", "r²SCAN+rVV10 rough relaxations of the search, up to eight in turn, in our DFT code, 21 runs (36 atoms): 66 to 1,988 s each on 4 vCPUs (AMD EPYC, Intel Xeon).", "relaxations with a learned potential, and not DFT (36 atoms): 6 s on one shared H100.", "relaxations with the learned potential PET-MAD, and not DFT (36 atoms): 45 s on 16 vCPUs (Intel Xeon).", "r²SCAN+rVV10 single point in our DFT code, 6 runs (108 atoms): 43 to 317 s each on 16 vCPUs (AMD EPYC, Intel Xeon).", "r²SCAN+rVV10 relaxation in our DFT code, 16 runs (108 atoms): 61 to 946 s each on 16 vCPUs (AMD EPYC, Intel Xeon).", "HSE06 single point in our DFT code (108 atoms): 14 s on one H100.", "HSE06 relaxation in our DFT code, 9 runs (108 atoms): 12 to 56 s each on one H200.", "HSE06 relaxation in our DFT code, 3 runs (108 atoms): 13 to 31 s each on one H100.", "HSE06 search for a lower electronic state in our DFT code, 4 runs (108 atoms): 45 to 75 s each on one H200.", "r²SCAN+rVV10 search for a lower electronic state in our DFT code, 5 runs (108 atoms): 299 to 2,606 s each on 16 vCPUs (AMD EPYC, Intel Xeon).", "screened hybrid single point in our DFT code (108 atoms): 31 s on one H200.", "screened hybrid single point with a search for a lower electronic state in our DFT code, 4 runs (108 atoms): 61 to 136 s each on one H200.", "rev-vdW-DF2 single point in our DFT code (108 atoms): 26 s on 16 vCPUs (AMD EPYC).", "rev-vdW-DF2 relaxation with a search for a lower electronic state in our DFT code, 4 runs (108 atoms): 84 to 273 s each on 16 vCPUs (AMD EPYC).", "r²SCAN+rVV10 spin–orbit single point in our DFT code (108 atoms): 15 s on one H200.", "r²SCAN+rVV10 spin–orbit single point with a search for a lower electronic state in our DFT code, 4 runs (108 atoms): 22 to 57 s each on one H200.", "HSE06 search for a lower electronic state in our DFT code, in which at least one calculation stopped for want of memory (108 atoms): 2,843 s on 16 vCPUs (AMD EPYC).", "HSE06 search for a lower electronic state in our DFT code (108 atoms): 1,190 s on 60 vCPUs (AMD EPYC)."]}